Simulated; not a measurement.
{"formula": "Y6AuTe2", "space_group": "Pnma", "property": "orbital make-up of the electronic states", "method": {"name": "r²SCAN+rVV10, with Löwdin's projections of the states", "program": "our DFT code", "known_error": "In our tests on 61 crystals, our DFT code and VASP agreed within 0.05 eV on a centre and 1 point on a share nine times in ten, but another choice of orbitals often changes a share by 10 to 60% of itself, and typically moves a centre by 0.1 eV, or by 0.3 for an early metal's d and 0.7 for a metal's p."}, "notes": ["Our DFT code projects the states on free atoms' orbitals, made orthogonal by Löwdin's method, and our own script averages over energy, so counts and shares are approximate.", "A shell's centre is the mean energy of the middle 80% of its filled states, over all its element's atoms, and its marks are the means around their 10% and 90% points. Its count includes its share of the bonds, so a formally empty shell has one too.", "Energies are from the Fermi level, and states are counted down to −12 eV, or −17 for Y 4d, Te 5s and Te 5p. A shell may have gaps between its marks, so its centre is a mean and needn't be a level. Weight in a distant band can pull a mark far out, and the centre too.", "Densities of states are of both spins, and are converged to about 5%, except beside narrow peaks and in dips. Those at the Fermi level are averaged over about 0.1 eV, so beside a steep edge they take in its tail.", "The rest of the states lies in shells that aren't named, such as most elements' outer s, or in no orbital, as between the atoms. Most metals' empty p shells aren't projected on, so their neighbours' counts and shares take in part of that weight.", "The d shell of Y is wide enough to take in part of the neighbours' states, so its weight in the filled states and at the Fermi level can be too high.", "These states are calculated without spin–orbit coupling, which would split Au 5d and Te 5p."], "caution": "The crystal's structure or ground state is in some doubt; see the notes after the results.", "values": {"filled_shells": {"Y 4d": {"electrons_per_atom": 2.1, "centre_eV": -1.74, "lower_mark_eV": -5.5, "upper_mark_eV": -0.3}, "Au 5d": {"electrons_per_atom": 9.5, "centre_eV": -5.16, "lower_mark_eV": -5.4, "upper_mark_eV": -4.8}, "Te 5s": {"electrons_per_atom": 1.6, "centre_eV": -12.53, "lower_mark_eV": -12.8, "upper_mark_eV": -11.7}, "Te 5p": {"electrons_per_atom": 4.5, "centre_eV": -4.27, "lower_mark_eV": -5.4, "upper_mark_eV": -2.7}}, "states_at_the_fermi_level_per_eV_per_atom": 0.63, "mean_states_per_eV_per_atom_in_ranges_from_the_fermi_level": {"−1.5 to 0 eV": 0.78, "−0.3 to 0 eV": 0.63, "0 to 0.3 eV": 0.8, "0 to 1.5 eV": 0.9}, "shares_at_the_fermi_level_percent": {"Y 4d": 83, "Te 5p": 2, "Au 5d": 2, "the rest": 13}, "states_at_the_fermi_level_per_eV_per_atom_of_its_element": {"Y 4d": 0.78, "Au 5d": 0.088, "Te 5s": 0.011, "Te 5p": 0.05}}, "structure": {"cell": {"a": 21.76, "b": 4.069, "c": 11.573}, "sites": [["Y", "4c", 0.0055, 0.25, 0.113], ["Y", "4c", 0.11, 0.25, 0.8083], ["Y", "4c", 0.1595, 0.25, 0.5279], ["Y", "4c", 0.2647, 0.25, 0.2447], ["Y", "4c", 0.358, 0.25, 0.5645], ["Y", "4c", 0.4737, 0.25, 0.8787], ["Au", "4c", 0.4247, 0.25, 0.1285], ["Te", "4c", 0.124, 0.25, 0.268], ["Te", "4c", 0.236, 0.25, 0.9589]], "relaxed_in": "r²SCAN+rVV10", "starting_structure": "a calculated one from the Materials Cloud three-dimensional crystals database, as copied in the data set Massive Atomic Diversity"}, "ground_state": {"method": "r²SCAN+rVV10", "program": "our DFT code", "energy_above_hull_meV_per_atom": 0, "magnetic_order": "ferromagnetic"}, "notes_on_the_results": {"notes": ["Within 1.5 eV of the Fermi level the density of states, per eV and atom and averaged over about 0.1 eV, is highest (1.19) at −0.50 eV. Within 1.5 eV of the Fermi level it is lowest (0.45) at the lower end of that range.", "The remaining notes are on the crystal's structure and ground state.", "Learned potentials relaxed some other structures of this formula and put them higher, and DFT didn't calculate them, so one may still be lower.", "DFT often gives a metal weak moments that the real one lacks, so this one's may not be real."]}, "run_times": {"this_property": ["Our DFT code, r²SCAN+rVV10 single point with density of states (36 atoms, 81 k-points, 288-point k-mesh for the density of states, spin-polarised): 13 min on 16 vCPUs (AMD EPYC)."]}}